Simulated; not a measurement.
{"film": "amorphous In–Ga–Zn oxide (In:Ga:Zn = 2:2:1)", "defect": "none", "method": "Plane-wave PAW DFT in VASP 6.6.1, with the potentials In_d, Ga_d_GW, Zn, O and H, at 450 eV, in a periodic amorphous cell of about 72 metal atoms, made self-consistent at the one k-point (¼, ¼, ¼). Each run begins with a rough one in PBEsol, which in a charged cell gives a BRMIX warning, as it starts from neutral atoms. Every run is a single point at a structure that r²SCAN relaxed in our DFT code, in a cell that a learned potential had quenched. The O K edge is the absorption of X-rays by one O's 1s electron, in the dipole approximation, as the mean of three polarisations. The cell is made self-consistent, without spin, with a whole 1s electron or half of one taken from that O and from the cell, in the meta-GGA r²SCAN or LAK. With that density held, the empty levels are found at four special k-points. A line's energy is its level, plus the cost in total energy of the whole hole in the same functional, plus one constant for each method, which puts crystalline ZnO's highest peak at 537.6 eV, the median of seven published spectra, which span 1.1 eV. Lines are Gaussians, 1 eV wide at half height, and there are no vibrations or excitations of a second electron. Everything is for 528 to 548 eV. The edge is where the cross-section first reaches 0.25 Mb, the mean energy is weighted by it, and a peak is a maximum that stands out by 3% of the highest. An initial-state shift is the depth of r²SCAN's 1s level with no hole, less the mean in the perfect cell. The O were drawn at random. In, Ga and Zn count as bonded to O within 2.65, 2.35 and 2.5 Å, and to H within 2.45, 2.2 and 2.25, and H to O within 1.3.", "film's_making": "The film is modelled by 8 cubic, periodic and stoichiometric cells of 168 atoms, with no surface and no hydrogen of their own. A learned potential cooled each from a melt, at 10 K/ps from 1,900 to 700 K, at no pressure. r²SCAN relaxed the cells to zero pressure, though a cube keeps a shear stress of about 1 GPa, and aged them: it put a vacancy (neutral, and +2) or a proton at each O, or a hydride beside each metal atom, relaxed, undid that and relaxed again, and kept any form that was over 0.04 eV lower with no O–O or metal–metal bond. A wider search can still find lower ones. A sputtered or ALD film isn't made so, and its structure may differ.", "known_errors": "At three sites in r²SCAN with a whole hole, a 3×3×3 mesh in place of the four k-points changed the cross-section by 1% on average, and moved the edge and peaks by at most 0.1 eV, though a faint peak can come or go. No larger cell was tried, and no second code has repeated a spectrum.", "lab_check": "Six measured peaks of crystalline β-Ga₂O₃, In₂O₃ and Mg(OH)₂ were compared with our nearest ones. On the scale that we had fixed beforehand, from the highest peaks of ZnO and MgO, r²SCAN's with a whole hole were 1.0 eV off on average, or 30% of the peaks' spacing, which misses our bar of 15%. That matched different peaks of MgO, so after seeing the spectra we set the scale here on ZnO alone. On it the miss is 0.5 eV (15%) with a whole hole in either functional, which is no fresh test. Half a hole does as well on the oxides, but gives no separate first peak in the hydroxide. The heights weren't checked, and we found no measured spectrum of a film like these or of a defect.", "series": "O K edges: perfect cells of amorphous In–Ga–Zn oxide (In:Ga:Zn = 2:2:1)", "cell": {"name": "cell 3", "atoms": "In28 Ga28 Zn14 O98", "side_Å": 12.84, "film's_density_g/cm³": 5.88}, "atoms": [{"O": "atom 112", "neighbours_(and_how_many_O_each_metal_has)": "In at 2.02 Å (5 O), In at 2.06 Å (5 O), In at 2.32 Å (6 O)", "initial-state_shift_in_r²SCAN_eV": 0.0, "cross-section_in_Mb_at_every_0.5_eV_from_528_eV": {"r²SCAN, whole hole": "0.00 0.00 0.00 0.00 0.04 0.16 0.29 0.48 0.85 1.03 0.87 0.79 0.79 0.75 0.74 0.67 0.52 0.50 0.55 0.52 0.46 0.46 0.44 0.40 0.40 0.40 0.37 0.34 0.35 0.34 0.32 0.32 0.36 0.39 0.40 0.41 0.40 0.41 0.46 0.51 0.54"}, "peaks_in_eV_(and_Mb)": {"r²SCAN, whole hole": "532.4 (1.04), 537.1 (0.55)", "r²SCAN, half a hole": "532.6 (1.01), 536.6 (0.72)", "LAK, whole hole": "532.3 (0.99), 537.1 (0.53)"}, "edge_eV": {"r²SCAN, whole hole": 530.84, "r²SCAN, half a hole": 530.79, "LAK, whole hole": 530.79}, "mean_energy_eV": {"r²SCAN, whole hole": 538.18, "r²SCAN, half a hole": 538.14, "LAK, whole hole": 538.14}}, {"O": "atom 104", "neighbours_(and_how_many_O_each_metal_has)": "Ga at 1.87 Å (4 O), Ga at 1.95 Å (5 O), In at 2.16 Å (5 O), Zn at 2.24 Å (6 O)", "initial-state_shift_in_r²SCAN_eV": 0.44, "cross-section_in_Mb_at_every_0.5_eV_from_528_eV": {"r²SCAN, whole hole": "0.00 0.00 0.00 0.00 0.00 0.00 0.01 0.05 0.15 0.30 0.44 0.66 0.82 0.92 1.14 1.25 1.10 0.83 0.61 0.59 0.59 0.52 0.55 0.66 0.77 0.81 0.73 0.61 0.54 0.46 0.37 0.31 0.32 0.35 0.37 0.37 0.35 0.34 0.35 0.36 0.35"}, "peaks_in_eV_(and_Mb)": {"r²SCAN, whole hole": "535.4 (1.25), 540.4 (0.81), 545.2 (0.38)", "r²SCAN, half a hole": "535.5 (1.42), 540.7 (0.90), 544.9 (0.45)", "LAK, whole hole": "535.4 (1.25), 540.5 (0.76), 545.3 (0.37)"}, "edge_eV": {"r²SCAN, whole hole": 532.32, "r²SCAN, half a hole": 532.35, "LAK, whole hole": 532.29}, "mean_energy_eV": {"r²SCAN, whole hole": 538.83, "r²SCAN, half a hole": 539.16, "LAK, whole hole": 538.81}}, {"O": "atom 143", "neighbours_(and_how_many_O_each_metal_has)": "Zn at 1.95 Å (4 O), In at 2.11 Å (5 O), In at 2.16 Å (6 O), In at 2.24 Å (6 O)", "initial-state_shift_in_r²SCAN_eV": 0.26, "cross-section_in_Mb_at_every_0.5_eV_from_528_eV": {"r²SCAN, whole hole": "0.00 0.00 0.00 0.00 0.00 0.01 0.03 0.12 0.31 0.56 0.85 1.04 0.96 0.83 0.83 0.84 0.72 0.56 0.51 0.54 0.65 0.76 0.75 0.66 0.62 0.55 0.49 0.45 0.41 0.37 0.37 0.41 0.43 0.38 0.36 0.37 0.35 0.37 0.39 0.38 0.36"}, "peaks_in_eV_(and_Mb)": {"r²SCAN, whole hole": "533.5 (1.04), 535.3 (0.85), 538.7 (0.77), 543.8 (0.43), 547.1 (0.39)", "r²SCAN, half a hole": "533.5 (1.06), 535.2 (1.03), 538.5 (0.92), 543.5 (0.52)", "LAK, whole hole": "533.5 (1.02), 535.2 (0.86), 538.7 (0.75), 543.9 (0.42), 547.0 (0.39)"}, "edge_eV": {"r²SCAN, whole hole": 531.87, "r²SCAN, half a hole": 531.7, "LAK, whole hole": 531.82}, "mean_energy_eV": {"r²SCAN, whole hole": 538.61, "r²SCAN, half a hole": 538.75, "LAK, whole hole": 538.59}}, {"O": "atom 102", "neighbours_(and_how_many_O_each_metal_has)": "Ga at 1.84 Å (4 O), In at 2.17 Å (6 O), In at 2.22 Å (6 O)", "initial-state_shift_in_r²SCAN_eV": -0.23, "cross-section_in_Mb_at_every_0.5_eV_from_528_eV": {"r²SCAN, whole hole": "0.00 0.00 0.00 0.00 0.00 0.01 0.06 0.17 0.35 0.61 0.95 1.15 1.05 0.84 0.68 0.61 0.68 0.82 0.84 0.77 0.76 0.74 0.66 0.58 0.51 0.45 0.39 0.34 0.30 0.27 0.26 0.26 0.27 0.27 0.27 0.27 0.28 0.31 0.33 0.37 0.41"}, "peaks_in_eV_(and_Mb)": {"r²SCAN, whole hole": "533.5 (1.16), 536.8 (0.85)", "r²SCAN, half a hole": "534.1 (1.11), 536.5 (0.97), 538.1 (1.06)", "LAK, whole hole": "533.5 (1.13), 536.8 (0.83)"}, "edge_eV": {"r²SCAN, whole hole": 531.74, "r²SCAN, half a hole": 531.87, "LAK, whole hole": 531.68}, "mean_energy_eV": {"r²SCAN, whole hole": 538.05, "r²SCAN, half a hole": 538.31, "LAK, whole hole": 538.02}}, {"O": "atom 87", "neighbours_(and_how_many_O_each_metal_has)": "Ga at 1.84 Å (4 O), In at 2.20 Å (6 O), In at 2.32 Å (6 O), In at 2.40 Å (5 O)", "initial-state_shift_in_r²SCAN_eV": 0.23, "cross-section_in_Mb_at_every_0.5_eV_from_528_eV": {"r²SCAN, whole hole": "0.00 0.00 0.00 0.00 0.00 0.00 0.03 0.12 0.37 0.74 1.08 1.06 0.83 0.69 0.59 0.53 0.56 0.61 0.71 0.89 1.05 1.03 0.83 0.63 0.54 0.50 0.44 0.38 0.34 0.31 0.29 0.26 0.28 0.32 0.32 0.30 0.28 0.29 0.32 0.35 0.37"}, "peaks_in_eV_(and_Mb)": {"r²SCAN, whole hole": "533.2 (1.12), 538.2 (1.07), 544.8 (0.32)", "r²SCAN, half a hole": "533.3 (1.11), 538.2 (1.32), 544.6 (0.38)", "LAK, whole hole": "533.2 (1.07), 538.3 (0.99), 544.8 (0.31)"}, "edge_eV": {"r²SCAN, whole hole": 531.79, "r²SCAN, half a hole": 531.62, "LAK, whole hole": 531.73}, "mean_energy_eV": {"r²SCAN, whole hole": 538.25, "r²SCAN, half a hole": 538.44, "LAK, whole hole": 538.25}}, {"O": "atom 164", "neighbours_(and_how_many_O_each_metal_has)": "Zn at 1.91 Å (4 O), Zn at 1.98 Å (3 O), In at 2.11 Å (6 O)", "initial-state_shift_in_r²SCAN_eV": -0.62, "cross-section_in_Mb_at_every_0.5_eV_from_528_eV": {"r²SCAN, whole hole": "0.00 0.00 0.00 0.00 0.02 0.06 0.17 0.30 0.47 0.70 0.86 0.87 0.80 0.74 0.72 0.70 0.68 0.73 0.74 0.72 0.72 0.69 0.62 0.58 0.58 0.51 0.40 0.29 0.27 0.30 0.33 0.34 0.35 0.34 0.31 0.33 0.41 0.43 0.43 0.42 0.44"}, "peaks_in_eV_(and_Mb)": {"r²SCAN, whole hole": "533.3 (0.88), 536.8 (0.74), 544.1 (0.35)", "r²SCAN, half a hole": "533.2 (0.92), 538.1 (0.89), 543.5 (0.42)", "LAK, whole hole": "533.4 (0.91), 536.7 (0.71), 544.1 (0.35)"}, "edge_eV": {"r²SCAN, whole hole": 531.3, "r²SCAN, half a hole": 531.29, "LAK, whole hole": 531.18}, "mean_energy_eV": {"r²SCAN, whole hole": 538.36, "r²SCAN, half a hole": 538.51, "LAK, whole hole": 538.29}}, {"O": "atom 139", "neighbours_(and_how_many_O_each_metal_has)": "Ga at 1.81 Å (4 O), Zn at 1.91 Å (4 O), In at 2.11 Å (6 O)", "initial-state_shift_in_r²SCAN_eV": -0.3, "cross-section_in_Mb_at_every_0.5_eV_from_528_eV": {"r²SCAN, whole hole": "0.00 0.00 0.00 0.00 0.00 0.01 0.02 0.07 0.18 0.41 0.71 0.96 1.01 0.84 0.72 0.72 0.71 0.69 0.67 0.72 0.80 0.82 0.73 0.62 0.55 0.55 0.59 0.56 0.48 0.43 0.40 0.36 0.36 0.37 0.38 0.37 0.36 0.33 0.34 0.36 0.37"}, "peaks_in_eV_(and_Mb)": {"r²SCAN, whole hole": "533.8 (1.02), 538.3 (0.82), 541.1 (0.59)", "r²SCAN, half a hole": "534.0 (0.94), 538.3 (0.95)", "LAK, whole hole": "533.7 (1.00), 538.3 (0.78), 541.1 (0.58)"}, "edge_eV": {"r²SCAN, whole hole": 532.18, "r²SCAN, half a hole": 532.12, "LAK, whole hole": 532.12}, "mean_energy_eV": {"r²SCAN, whole hole": 538.76, "r²SCAN, half a hole": 539.06, "LAK, whole hole": 538.71}}, {"O": "atom 98", "neighbours_(and_how_many_O_each_metal_has)": "Zn at 1.89 Å (4 O), In at 2.05 Å (6 O), In at 2.12 Å (6 O)", "initial-state_shift_in_r²SCAN_eV": -0.82, "cross-section_in_Mb_at_every_0.5_eV_from_528_eV": {"r²SCAN, whole hole": "0.00 0.00 0.00 0.00 0.01 0.04 0.10 0.23 0.49 0.84 1.06 0.97 0.83 0.73 0.60 0.48 0.48 0.51 0.56 0.58 0.57 0.59 0.67 0.72 0.63 0.52 0.46 0.44 0.39 0.40 0.49 0.50 0.41 0.36 0.34 0.36 0.39 0.40 0.41 0.44 0.47"}, "peaks_in_eV_(and_Mb)": {"r²SCAN, whole hole": "533.1 (1.06), 539.4 (0.72), 543.2 (0.52)", "r²SCAN, half a hole": "533.1 (1.10), 539.7 (0.82), 543.0 (0.60)", "LAK, whole hole": "533.0 (1.10), 539.4 (0.67), 543.2 (0.49)"}, "edge_eV": {"r²SCAN, whole hole": 531.54, "r²SCAN, half a hole": 531.5, "LAK, whole hole": 531.5}, "mean_energy_eV": {"r²SCAN, whole hole": 538.63, "r²SCAN, half a hole": 538.74, "LAK, whole hole": 538.58}}], "mean_spectrum_of_those_atoms": {"cross-section_in_Mb_at_every_0.5_eV_from_528_eV": {"r²SCAN, whole hole": "0.00 0.00 0.00 0.00 0.01 0.04 0.09 0.19 0.40 0.65 0.85 0.94 0.89 0.79 0.75 0.73 0.68 0.66 0.65 0.67 0.70 0.70 0.66 0.61 0.57 0.54 0.48 0.43 0.38 0.36 0.35 0.35 0.35 0.35 0.34 0.35 0.35 0.36 0.38 0.40 0.41", "r²SCAN, half a hole": "0.00 0.00 0.00 0.01 0.02 0.06 0.13 0.23 0.39 0.60 0.82 0.92 0.90 0.88 0.87 0.84 0.79 0.76 0.76 0.81 0.87 0.87 0.81 0.76 0.73 0.69 0.62 0.55 0.49 0.46 0.43 0.42 0.42 0.40 0.40 0.40 0.40 0.40 0.42 0.44 0.46", "LAK, whole hole": "0.00 0.00 0.00 0.00 0.01 0.04 0.10 0.21 0.42 0.66 0.85 0.94 0.87 0.77 0.74 0.71 0.66 0.63 0.62 0.63 0.66 0.66 0.62 0.58 0.55 0.51 0.47 0.43 0.38 0.36 0.35 0.34 0.34 0.34 0.34 0.34 0.35 0.35 0.37 0.39 0.41"}, "peaks_in_eV_(and_Mb)": {"r²SCAN, whole hole": "533.5 (0.94), 538.2 (0.71)", "r²SCAN, half a hole": "533.6 (0.92), 538.2 (0.88)", "LAK, whole hole": "533.5 (0.94), 538.3 (0.67)"}, "edge_eV": {"r²SCAN, whole hole": 531.66, "r²SCAN, half a hole": 531.58, "LAK, whole hole": 531.6}, "mean_energy_eV": {"r²SCAN, whole hole": 538.47, "r²SCAN, half a hole": 538.64, "LAK, whole hole": 538.43}}, "run_times": ["r²SCAN ground state, with core levels and field gradients, in VASP (168 atoms): 775 s on 16 vCPUs (AMD EPYC).", "r²SCAN single point with a core hole, and its absorption at that density, in VASP, 8 runs (168 atoms): 1,391 to 3,574 s each on 16 vCPUs (AMD EPYC, Intel Xeon).", "r²SCAN single point with half a core hole, and its absorption at that density, in VASP, 8 runs (168 atoms): 1,285 to 2,209 s each on 16 vCPUs (AMD EPYC, Intel Xeon).", "LAK single point with a core hole, and its absorption at that density, in VASP, 8 runs (168 atoms): 1,575 to 2,837 s each on 16 vCPUs (AMD EPYC, Intel Xeon).", "LAK ground state, with core levels and field gradients, in VASP (168 atoms): 565 s on 16 vCPUs (Intel Xeon)."]}